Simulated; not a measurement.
{"formula": "Rb3Y3NpTe8", "space_group": "R-3m", "property": "Mössbauer parameters", "of": {"nucleus": "237Np"}, "method": {"name": "r²SCAN+rVV10", "program": "dft", "known_error": "In our tests its isomer shifts missed 6 measured ones by 6 mm/s on average, of a range of 92."}, "notes": ["The parameters are for atoms at rest. They are calculated with harder PAW data than usual. Velocities are for the γ ray of 59.54 keV. The coupling is eQVzz, for the ground level's tabulated quadrupole moment Q of +3886 mb (Stone, IAEA, INDC(NDS)-0833, 2021).", "The isomer shift is against NpAl₂, from the density at the nucleus by a straight line that is fitted to the measured shifts of 6 sites. So few sites, of which only one is in a metal, make the known error itself unsure. The one of Np(VI) was missed by 16 mm/s when it was left out of the fit. We haven't compared this nucleus's calculated couplings with measured ones.", "Spin–orbit coupling is left out, which can move the gradients at and beside Np and Te. In our tests it moved some heavy elements' by next to nothing, and Bi's in Bi₂Se₃ by over half.", "The gradients are those of the magnetic state, whose order, uneven filling of the orbitals or slight distortion can give a site a gradient or an asymmetry that the structure's symmetry forbids.", "The remaining notes are on the crystal's structure and ground state.", "A partly filled 5f shell has several states in r²SCAN, and a calculation can end in one that is up to 0.1 eV per atom above the lowest, with another gap and another ranking of the magnetic orders.", "The ground state's moments on neptunium are the spins alone, without the orbital moments that spin–orbit coupling brings. The real moments on neptunium, and their order, may be quite different, or they may vanish.", "With moments on an open 5f shell, the gap in r²SCAN+rVV10 was typically one to two thirds of HSE06's in our tests, both without spin–orbit coupling, which may narrow them.", "r²SCAN+rVV10 can choose the wrong magnetic order, or give one to a crystal that really has none."], "caution": "The crystal's structure or ground state is in some doubt; see the notes after the results.", "structure": {"cell": {"a": 8.841, "c": 25.82}, "sites": [["Rb", "9d", 0.5, 0, 0.5], ["Y", "9e", 0.5, 0, 0], ["Np", "3a", 0, 0, 0], ["Te", "6c", 0, 0, 0.2662], ["Te", "18h", 0.1663, 0.8337, 0.0672]], "relaxed_in": "r²SCAN+rVV10", "starting_structure": "a calculated one from the Alexandria database"}, "values": {"sites": {"Np": {"isomer_shift_mm_per_s": 4, "quadrupole_coupling_mm_per_s": null}}}, "ground_state": {"method": "r²SCAN+rVV10", "program": "dft", "energy_above_hull_meV_per_atom": 47, "magnetic_order": "ferromagnetic", "kind_of_order_is_decided_in_this_method": false}, "notes_on_the_results": {"notes": ["At Np the calculation gives a quadrupole coupling eQVzz of +5.62 mm/s, from Vzz = +2.87 along c and η = 0, with Vzz in 10²¹ V/m².", "No quadrupole coupling is given as a value, since the f shell may be partly filled, and this calculation can't be relied on for which of its orbitals are filled.", "No hyperfine field is given, since at Np it usually comes mostly from the 5f electrons' orbital moment, which needs spin–orbit coupling.", "The remaining notes are on the crystal's structure and ground state.", "The magnetic order is undecided, since the lowest states are too close to rank with confidence.", "The magnetic order is in doubt, since the runs that ranked the orders may have filled the orbitals differently."]}, "run_times": {"this_property": ["r²SCAN+rVV10 single point with electric field gradients (15 atoms, 108 k-points, spin-polarised, 800 eV cutoff): 5.6 min on 16 vCPUs (Intel Xeon)."]}}